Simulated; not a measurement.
{"formula": "BaAg2Se2", "space_group": "I4/mmm", "property": "orbital make-up of the electronic states", "method": {"name": "r²SCAN+rVV10, with Löwdin's projections of the states", "program": "our DFT code", "known_error": "In our tests on 61 crystals, our DFT code and VASP agreed within 0.05 eV on a centre and 1 point on a share nine times in ten, but another choice of orbitals often changes a share by 10 to 60% of itself, and typically moves a centre by 0.1 eV, or by 0.3 for an early metal's d and 0.7 for a metal's p."}, "notes": ["Our DFT code projects the states on free atoms' orbitals, made orthogonal by Löwdin's method, and our own script averages over energy, so counts and shares are approximate.", "A shell's centre is the mean energy of the middle 80% of its filled states, over all its element's atoms, and its marks are the means around their 10% and 90% points. Its count includes its share of the bonds, so a formally empty shell has one too.", "Energies are from the valence-band top, and states are counted down to −12 eV, or −17 for Ba 5p and Se 4p. A shell may have gaps between its marks, so its centre is a mean and needn't be a level. Weight in a distant band can pull a mark far out, and the centre too.", "The shares of the highest filled and the lowest empty state are means over any states that are degenerate with them. Those within 0.3 eV can differ, since a flatter band nearby can outweigh that state.", "The empty d shell of Ba is projected on for the shares, and not for the counts.", "The d shell of Ba is wide enough to take in part of the neighbours' states, so its weight in the filled states can be too high.", "These states are calculated without spin–orbit coupling, which would split Ba 5p and Se 4p.", "The remaining notes are on the crystal's structure and ground state.", "r²SCAN+rVV10 puts Cu's and Ag's filled d levels too high, so such a compound's gap is typically 0.6 to 1.1 eV too narrow, and can close."], "caution": "Some of these results are doubtful; see the notes after them.", "structure": {"cell": {"a": 4.162, "c": 14.152}, "sites": [["Ag", "4d", 0, 0.5, 0.25], ["Ba", "2a", 0, 0, 0], ["Se", "4e", 0, 0, 0.3783]], "relaxed_in": "r²SCAN+rVV10", "starting_structure": "a calculated one from the Alexandria database"}, "values": {"filled_shells": {"Ag 4d": {"electrons_per_atom": 9.9, "centre_eV": -3.66, "lower_mark_eV": -4.7, "upper_mark_eV": -1.9}, "Ba 5p": {"electrons_per_atom": 6.0, "centre_eV": -13.17, "lower_mark_eV": -13.8, "upper_mark_eV": -12.3}, "Se 4p": {"electrons_per_atom": 5.2, "centre_eV": -2.4, "lower_mark_eV": -4.7, "upper_mark_eV": -0.5}}, "shares_within_0.3_eV_of_the_valence_band_top_percent": {"Se 4p": 74, "Ag 4d": 19, "Ba 5d": 4, "the rest": 3}, "shares_within_0.3_eV_of_the_conduction_band_bottom_percent": {"Se 4p": 18, "Ba 5d": 8, "Ag 4d": 1, "the rest": 73}, "shares_of_the_highest_filled_state_percent": {"Se 4p": 77, "Ag 4d": 20, "Ba 5d": 1, "the rest": 2}, "shares_of_the_lowest_empty_state_percent": {"Se 4p": 13, "Ag 4d": 1, "the rest": 86}}, "ground_state": {"method": "r²SCAN+rVV10", "program": "our DFT code", "energy_above_hull_meV_per_atom": 9, "magnetic_order": "none"}, "notes_on_the_results": {"notes": ["The highest energy at which Ba 5p holds most of the states is −12.78 eV, with no empty range between that and the next filled states.", "The rest of the states lies in shells that aren't named, such as most elements' outer s, or in no orbital, as between the atoms. At the conduction-band bottom it is so large that the named shells are a poor description. Most metals' empty p shells aren't projected on, so their neighbours' counts and shares take in part of that weight.", "The remaining notes are on the crystal's structure and ground state.", "The crystal lies 9 meV per atom above another structure of this formula, one built by analogy with a form of BaAg₂Te₂, in space group Pnma."]}, "run_times": {"this_property": ["Our DFT code, r²SCAN+rVV10 single point with density of states, 2 runs (5 atoms, 7×7×7 k-mesh, 14×14×14 k-mesh for the density of states): 10 to 13 s each on 16 vCPUs (AMD EPYC).", "Of these, the runs added for the analysis of the shells (methods run: r²SCAN+rVV10) used 2.7 vCPU-minutes.", "Of these, the runs added for the analysis of the band edges (methods run: r²SCAN+rVV10) used 3.5 vCPU-minutes.", "A calculation may also rest on runs that weren't added for it."]}}